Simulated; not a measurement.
{"formula": "Rb3TlCu2F9", "space_group": "P-3m1", "property": "relaxed structure and formation energy", "method": {"name": "r²SCAN", "program": "dft", "known_error": "On oxides and halides in our tests, it missed measured formation enthalpies by 0.07 eV per atom and volumes by 1% on average. Its competing phases and elements may have used any of our builds. Put on one zero, their energies agreed within 0.13 meV per atom in nine of ten, but about one magnetic run in fifty ended in another state."}, "notes": ["A learned potential took the relaxation's first steps, and DFT finished it. No distortion of lower symmetry was looked for, except any that an order of spins or orbitals brings, so the crystal may be unstable against one.", "The values with spin–orbit coupling rest on a further run, with no atom moved and the spins started along c. All the others leave it out.", "The hull is built from a list of measured and predicted phases of these elements, in the same method. Most of those were relaxed by a learned potential and then loosely by DFT, which in a few left the potential's cell as it was.", "In our tests the cohesive energies of 22 transition metals missed by 0.4 eV per atom on average, and a compound carries its elements' errors in proportion.", "Without spin–orbit coupling, which lowers free atoms of Tl, Pb, Bi and Po, the cohesive energy is too high.", "The states at the Fermi level are averaged over about 0.1 eV.", "A label such as Rb1 counts that element's sites, in the structure's order.", "The formation energy is relative to bcc Rb, hcp Tl, fcc Cu and F₂ molecules.", "Our list of phases has no other structure of this formula, so none was compared.", "Without a U, r²SCAN can turn an insulating oxide or halide with moments into a metal.", "r²SCAN can give a metal moments that are too large, or that the real one lacks, and can choose the wrong order."], "values": {"formation_energy_eV_per_atom": -2.343, "energy_above_hull_meV_per_atom": 55, "cohesive_energy_eV_per_atom": 3.68, "band_gap_eV": 0.0, "states_at_fermi_level_per_eV_per_atom": 0.13, "unenhanced_sommerfeld_coefficient_mJ_per_K2_per_mol_of_atoms": 0.31, "density_g_per_cm3": 5.46, "volume_Å3_per_atom": 15.39, "magnetic_order": "antiferromagnetic", "kind_of_order_is_decided_in_this_method": true, "net_moment_μB_per_formula_unit": 0.0, "formation_energy_with_spin_orbit_eV_per_atom": -2.333, "band_gap_with_spin_orbit_eV": 0.0, "states_at_fermi_level_with_spin_orbit_per_eV_per_atom": 0.13, "dimensions_of_bonding": 3, "is_polar": false, "nearest_neighbours_Å": {"Cu–F": 2.0, "Tl–F": 2.34, "Rb–F": 2.96}, "neighbours": {"Rb1": "12 F (6 at 2.96 and 6 at 2.99 Å) [RbF₁₂ cuboctahedron]", "Rb2": "12 F (3 at 2.96, 6 at 3.00 and 3 at 3.16 Å) [RbF₁₂ cuboctahedron]", "Tl": "6 F at 2.34 Å [TlF₆ octahedron]", "Cu": "6 F (3 at 2.00 and 3 at 2.05 Å) [CuF₆ octahedron]", "F1": "2 Cu at 2.05 Å (180° apart) and 4 Rb (2 at 2.96 and 2 at 2.99 Å)", "F2": "1 Cu at 2.00 Å, 1 Tl at 2.34 Å (Cu–F–Tl 180°) and 4 Rb (1 at 2.96, 2 at 3.00 and 1 at 3.16 Å)"}, "shortest_distances_of_other_pairs_Å": {"Rb–Cu": 3.51, "Rb–Tl": 3.7}, "lowest_mixture_of_other_formulas": [{"formula": "RbCuF3", "space_group": "I4/mcm", "share_of_atoms": 0.667, "formation_energy_eV_per_atom": -2.38, "structure_is_from": "the Materials Project"}, {"formula": "Rb2TlF5", "space_group": "Pnma", "share_of_atoms": 0.267, "formation_energy_eV_per_atom": -2.572, "structure_is_from": "Alexandria"}, {"formula": "TlF", "space_group": "Pbcm", "share_of_atoms": 0.067, "formation_energy_eV_per_atom": -1.882, "structure_is_from": "the Materials Project"}], "energy_above_that_mixture_meV_per_atom": 55}, "structure": {"cell": {"a": 5.987, "c": 7.438}, "sites": [["Rb", "1a", 0, 0, 0], ["Rb", "2d", "1/3", "2/3", 0.3234], ["Tl", "1b", 0, 0, 0.5], ["Cu", "2d", "1/3", "2/3", 0.8512], ["F", "3e", 0.5, 0, 0], ["F", "6i", 0.1794, 0.8206, 0.6904]], "relaxed_in": "r²SCAN", "before_relaxation": {"source": "a calculated one from the Alexandria database", "space_group": "P-3m1", "cell": {"a": 6.081, "c": 7.525}, "sites": [["Rb", "1a", 0, 0, 0], ["Rb", "2d", "1/3", "2/3", 0.3189], ["Tl", "1b", 0, 0, 0.5], ["Cu", "2d", "1/3", "2/3", 0.8488], ["F", "3e", 0.5, 0, 0], ["F", "6i", 0.1763, 0.8237, 0.6826]]}}, "notes_on_the_results": {"notes": ["Through its 6 F, Tl shares corners with 6 Cu. Through its 6 F, Cu shares corners with 3 Tl and 3 Cu (Cu–F–Cu 180°). That count leaves out Rb."]}, "run_times": {"relaxation_and_ground_state": ["The learned potential PET-MAD, first guess at the structure, which DFT may not use (15 atoms): 15 s on 4 vCPUs (Intel Xeon).", "r²SCAN single point, 4 runs (15 atoms): from 8 s (144 k-points, light settings) to 27 s (144 k-points, spin-polarised, light settings) on 4 vCPUs (Intel Xeon), summing to 75 s.", "r²SCAN single point, 9 runs (spin-polarised): from 6 s (30 atoms, 72 k-points, light settings) to 23 s (30 atoms, 243 k-points) on 16 vCPUs, summing to 2.1 min.", "r²SCAN relaxation, 2 runs (spin-polarised, 6 steps): 11 s (15 atoms, 240 k-points) and 48 s (30 atoms, 144 k-points) on 16 vCPUs.", "r²SCAN single point with band energies (30 atoms, 243 k-points, bands at 99 k-points, spin-polarised): 65 s on 16 vCPUs (Intel Xeon).", "r²SCAN single point with density of states (30 atoms, 50 k-points, 400-point k-mesh for the density of states, spin-polarised): 14 s on 16 vCPUs (AMD EPYC).", "r²SCAN+SOC single point with density of states (30 atoms, 50 k-points, 400-point k-mesh for the density of states): 83 s on 16 vCPUs (Intel Xeon).", "Together these used 99 vCPU-minutes."]}}